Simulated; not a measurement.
{"step": "Ru(C2H5)Cp(CO)2* → Ru(C2H5)Cp(CO)* + CO*", "covered_by": "H*, 12 in the cell, or 7.5 a nm²", "abbreviations": {"Cp": "cyclopentadienyl, C5H5"}, "face": "Ru(0001)", "about": "Part of a network of reactions for the thermal atomic layer deposition of Ru on itself. The slab was cut from the crystal at rev-vdW-DF2's lattice (a = 2.711, c = 4.276 Å), and is 6.4 Å thick, with its lowest 50% of atoms held. In rev-vdW-DF2's tests of this slab with Cl, CO and an adatom, a finer k-mesh than the energies' moved an energy of adsorption by up to 0.01 eV (0.5%), a wider cell (where the site was the same) by 0.01 eV (0.6%), and more held layers by 0.07 eV (3.3%), where the percentages are of those energies' mean size.", "method": "Plane-wave PAW DFT in our DFT code. rev-vdW-DF2 made the structures and vibrations, from starts that learned potentials proposed, and r²SCAN+rVV10, optB88-vdW and RPBE are single points on those structures. optB88-vdW is close kin to rev-vdW-DF2, so their agreement shows little. RPBE has no dispersion, so it binds large fragments too weakly, to the slab and to each other. A star marks what is adsorbed. Energies are electronic, with no zero-point energy unless they say so. PET-MAD ran with D3 dispersion. The slab is Ru100, with its lowest 50 atoms held, in a cell of 1.59 nm² by 25 Å, with a dipole correction. Its k-mesh is 2×2 shifted for structures and 3×3 shifted for energies, which are extrapolated from a Gaussian smearing of 0.2 eV. Each energy had a search for lower electronic states. rev-vdW-DF2's also tested for a magnet, and the other methods have spin only where it found one. In a bond or a structure the slab's atoms are marked (s) and the layer's (l), and z is from the slab's highest atom under the layer alone. Atoms count as bonded within 1.22 times the sum of their covalent radii plus 0.1 Å, and hollows of different stacking aren't told apart. Wavenumbers are with the slab held still, so by the reduced mass the stretch of a bond to one of its atoms is too low, by up to about half where that atom is much the lighter. The layer is held still too, so the stretch of a heavy atom's bond to one of its light atoms can be several times too low. The layer's copies are spectators, and whatever the equation names is added to them. Every structure has that same count, which stay whole on the slab but are arranged anew, and its energy is taken against the layer alone, as its own search arranged it, which needn't be the lowest way. What is added can squeeze the spectators into the rest of a small cell, which can cost more than on a wide face at this coverage. Only a metal atom that is added, bare or in a complex, may bond to spectators, and not if one of its ligands is their like. Any other bond to one counts as another species, and so as another step. Whether such a layer would form, or last at a process's temperature, isn't tested here. Each reactant and product is at its lowest found, in a cell of its own with the whole layer. But Ru(C2H5)Cp(CO)2* was sought by landing the free molecule, so a lower form may lie behind a barrier. A path may pass through such a form, and the values still count from the given one.", "the_layer_alone_in_rev-vdW-DF2": {"copies_by_their_bonds": {"H to 3 Ru": 12}}, "search": "The learned potential PET-MAD began 18 scans and 40 guesses with the bonds half made, tried tops in 64 further arrangements of the spectators, and refined the lowest. DFT tried 3 of its lowest paths, and a lower one may exist. Moves between sites, of the spectators too, are taken to be faster than the step.", "known_errors": ["Against 15 barriers of small molecules on Ru, Rh, Ir and NiAl, derived from measurements (three are those of functionals that match molecular beams, one of them RPBE), the mean absolute error was 0.41 eV (46% of the mean size) in rev-vdW-DF2, 0.50 (55%) in r²SCAN+rVV10, 0.35 (39%) in optB88-vdW and 0.16 (18%) in RPBE. On average rev-vdW-DF2 put the 7 from the gas 0.56 eV (77%) too low, the 5 splittings on the surface 0.29 eV (31%) too low and the 3 recombinations 0.28 eV (22%) too high. In rev-vdW-DF2, 29 differences between them of over 0.2 eV (0.87 on average) were 58% off, and 86% had the right sign. So rev-vdW-DF2 missed our pass mark (0.2 eV and 25%, with differences under 50% off and 85% right in sign). RPBE met it. Trends between faces are barely tested. No measured case had a halogen, a precursor or a large ligand, or was on Mo or a silicide.", "In all 26 whole reactions that were checked against tabulated enthalpies (of metal halides, carbonyls and RuO₄), all four methods put the way from the gaseous precursor to the film too far uphill, by a mean 1.6 to 1.9 eV a molecule (47% to 57% of the mean size). Their spread doesn't show this error, and how it's shared among the steps is unknown.", "That check is of clean faces. Among spectators only two values were checked, water's binding among O on Ru and CO's barrier to burning among O on Rh (with 0.44 of a layer, against the measured 0.5), and the mean absolute error was 0.18 eV (20% of the mean size) in rev-vdW-DF2, 0.33 (37%) in r²SCAN+rVV10, 0.18 (21%) in optB88-vdW and 0.27 (30%) in RPBE. These are too few for a pass.", "A lower arrangement may exist. A fragment that is no step's reactant has seldom had such a start.", "Of 161 random states and tops on covered faces, a search twice as long from another seed found one lower by over 0.1 eV for 29 (18%), by 1.12 eV at most, and only a higher one for 25. It found one for 1 of the 2 that had none.", "In 14 random cases with no spin in the narrower cells, VASP's r²SCAN+rVV10 gave the saddles' heights over their two ends within 0.008 eV of this program's on average (1.0% of their mean size), and 0.04 eV at worst."], "outcome": "The top is a saddle that was converged on DFT's forces, with a negative curvature along its mode. DFT relaxations from its two sides gave the structures before and after it. Those could stop at 0.05 eV/Å, so either may be a shelf and no true minimum.", "top_above_the_reactants_eV": {"covered": {"rev-vdW-DF2": 0.08, "r²SCAN+rVV10": 0.1, "optB88-vdW": 0.0, "RPBE": -0.02, "range": "0.12 eV, of values near zero (0.10 eV without RPBE)"}, "clean": {"rev-vdW-DF2": 0.13, "r²SCAN+rVV10": 0.14, "optB88-vdW": 0.05, "RPBE": 0.06}}, "top_above_the_free_molecule_eV": {"covered": {"rev-vdW-DF2": -2.51, "r²SCAN+rVV10": -2.98, "optB88-vdW": -2.44, "RPBE": -0.06, "range": "2.92 eV, 146% of their mean size (0.54 eV without RPBE)", "signs": "agree"}, "clean": {"rev-vdW-DF2": -2.68, "r²SCAN+rVV10": -3.17, "optB88-vdW": -2.59, "RPBE": -0.29}}, "rise_of_the_top_from_the_clean_face_eV": {"rev-vdW-DF2": 0.17, "r²SCAN+rVV10": 0.19, "optB88-vdW": 0.15, "RPBE": 0.23, "range": "0.08 eV, 43% of their mean size (0.04 eV without RPBE)", "signs": "agree"}, "entrance": "PET-MAD pressed the molecule through the layer onto the slab and lifted it off in several ways, and DFT relaxed only the highest point of the lowest one or two, with the height of its centre held and springs that keep its bonds from stretching far, which can raise it. A point whose layer then moved by over 0.8 Å is passed over, so the easiest way in may be lower. It lay 2.0 Å from the slab, and at -0.54 eV against the free molecule in rev-vdW-DF2. So no clear barrier over the gas was seen, but the potential may hide one further in. In rev-vdW-DF2 it takes 1.1 eV/Å to hold it there, so it's on a steep slope, and the top lies elsewhere. The layer moved by up to 0.4 Å in that relaxation, so a point further in may lie higher.", "rates": {"about": "By transition-state theory, at kT/h over the highest in free energy of the top and the two sides, with no tunnelling, diffusion or count of equivalent paths. Where two fragments meet, a constant is per site, and is to be multiplied by both coverages. The adsorbate's atoms vibrate harmonically on a rigid slab, with imaginary modes and those under 50 cm⁻¹ raised to that, which understates the entropy of what is loosely bound. They leave out the layer's own vibrations and the entropy of its arrangements. The products apart have no energy here, so no rise to them is counted.", "°C": [200, 300, 400], "forward": {"rev-vdW-DF2_zero_point_change_to_the_top_eV": -0.03, "rev-vdW-DF2_prefactor_over_the_top_at_300_°C_per_s": "2.0e+13", "log10_rate_constant_per_s": {"rev-vdW-DF2": [12.7, 12.9, 13.0], "r²SCAN+rVV10": [12.5, 12.7, 12.8], "optB88-vdW": [13.0, 13.1, 13.1], "RPBE": [13.0, 13.1, 13.1], "range": [0.5, 0.4, 0.3], "range_without_RPBE": [0.5, 0.4, 0.3]}}, "from_the_gas": {"about": "Of an ideal gas that is trapped at every collision, and then either leaves or takes this step, on 15 sites a nm². It assumes a free way to where the path begins, which may be a ready hole in the layer, so the real chance may be orders of magnitude lower.", "collisions_per_site_and_s_at_10_Pa": [5100.0, 4600.0, 4300.0], "log10_chance_per_collision_if_the_way_in_is_free": {"rev-vdW-DF2": [0.0, 0.0, 0.0], "r²SCAN+rVV10": [0.0, 0.0, 0.0], "optB88-vdW": [0.0, 0.0, 0.0], "RPBE": [-6.4, -6.4, -6.3], "range": [6.4, 6.4, 6.3], "range_without_RPBE": [0.0, 0.0, 0.0]}}}, "in_rev-vdW-DF2": {"apart": {"Ru(C2H5)Cp(CO)2*": "Ru to 3 Ru; C to 3 Ru (×2); O to 1 Ru (×2)"}, "along_the_path": {"before": {"eV_against_the_top_on_the_structures_mesh": -0.08, "parting_Ru1–C21_Å": 2.09, "bonded": "Ru to 2 Ru; C to 3 Ru; O to 1 Ru; C to 1 Ru"}, "top": {"eV_against_the_top_on_the_structures_mesh": 0.0, "parting_Ru1–C21_Å": 2.48, "bonded": "Ru to 3 Ru; C to 3 Ru; O to 1 Ru; C to 1 Ru"}, "after": {"eV_against_the_top_on_the_structures_mesh": -0.39, "parting_Ru1–C21_Å": 3.31, "bonded": "Ru to 3 Ru; H to 1 Ru; C to 2 Ru; O to 1 Ru; C to 3 Ru"}}, "at_the_top": {"bonds_to_the_slab_Å": {"Ru1–Ru(s)": [2.75, 2.76, 2.95], "C19–Ru(s)": [2.08, 2.27, 2.49], "O20–Ru(s)": [2.17], "C21–Ru(s)": [1.9]}, "own_bonds_Å": {"Ru1–C2": 2.21, "C2–C5": 1.51, "Ru1–C9": 2.28, "Ru1–C11": 2.33, "C9–C11": 1.42, "Ru1–C13": 2.3, "C11–C13": 1.43, "Ru1–C15": 2.22, "C13–C15": 1.43, "Ru1–C17": 2.23, "C9–C17": 1.43, "C15–C17": 1.43, "Ru1–C19": 1.98, "C19–O20": 1.25, "Ru1–C21": 2.48, "C21–O22": 1.18}, "bader_charge_e": -0.6, "bader_charges_e": {"Ru1": 0.62, "C2": -0.14, "C5": 0.03, "C9": -0.07, "C11": -0.08, "C13": -0.1, "C15": -0.09, "C17": -0.09, "C19": 0.42, "O20": -1.08, "C21": 0.71, "O22": -1.12}, "work_function_eV": {"the_layer_alone": 5.31, "with_it": 4.51}, "wavenumbers_cm-1": "96i 39 51 58 66 88 104 135 145 153 169 207 234 257 271 301 308 319 341 361 394 411 429 447 537 561 569 655 798 812 816 829 848 886 901 920 941 991 995 1012 1039 1049 1109 1130 1200 1242 1337 1348 1355 1381 1403 1408 1410 1429 1435 1781 2767 2909 2967 2991 3008 3098 3125 3148 3157 3164", "to_the_nearest_spectators_Å": ["H4–H(l) 2.63", "H6–H(l) 2.65", "H14–H(l) 2.71"], "structure_Å": "Ru1 0.00 0.00 2.39; C2 -1.32 -1.63 3.09; H3 -2.06 -1.14 3.73; H4 -1.87 -1.99 2.20; C5 -0.64 -2.79 3.78; H6 0.09 -3.29 3.13; H7 -1.40 -3.55 4.06; H8 -0.13 -2.50 4.70; C9 -0.10 0.45 4.63; H10 -0.79 -0.06 5.29; C11 -0.36 1.68 3.96; H12 -1.28 2.26 4.02; C13 0.78 2.02 3.18; H14 0.91 2.92 2.58; C15 1.75 0.97 3.35; H16 2.73 0.93 2.89; C17 1.21 0.01 4.26; H18 1.71 -0.89 4.61; C19 1.23 -1.34 1.62; O20 2.27 -1.86 2.09; C21 -2.30 0.72 1.81; O22 -3.04 0.91 2.71; Ru(s) -0.06 -1.82 0.07; Ru(s) -1.46 0.52 0.12; Ru(s) 1.25 0.54 -0.01; Ru(s) 2.69 -1.85 -0.04; H(l) -4.15 -2.61 1.06; H(l) -0.08 -4.93 1.05; H(l) 2.60 4.38 1.05"}}, "run_times": ["a search for a fragment's layers with the learned potential PET-MAD (138 atoms): 2,236 s on 16 vCPUs (AMD EPYC).", "anneals by molecular dynamics, and relaxations with a learned potential, and not DFT (112 atoms): 96 s on one shared H100.", "relaxations with a learned potential, and not DFT (112 atoms): 1 s on one shared H100.", "rev-vdW-DF2 relaxation of a slab in our DFT code, 4 runs (112 atoms): 59 to 76 s each on 16 vCPUs (AMD EPYC).", "rev-vdW-DF2 single point on a slab in our DFT code, with a search for lower electronic states, 4 runs (112 to 134 atoms): 41 to 855 s each on 16 vCPUs (AMD EPYC).", "a search for a fragment's poses with the learned potential PET-MAD (122 atoms): 853 s on 16 vCPUs (AMD EPYC).", "a search for a step's saddles with the learned potential PET-MAD, 2 runs (122 to 134 atoms): 1,412 to 3,105 s each on 16 vCPUs (AMD EPYC, Intel Xeon).", "a search for a fragment's poses among spectators with the learned potential PET-MAD (134 atoms): 1,351 s on 16 vCPUs (AMD EPYC).", "rev-vdW-DF2 search for a saddle and its ends in our DFT code, with the learned potential PET-MAD choosing the steps (134 atoms): 1,957 s on 16 vCPUs (AMD EPYC).", "r²SCAN+rVV10 single point on a slab in our DFT code, with a search for lower electronic states, 2 runs (112 to 134 atoms): 263 to 434 s each on 16 vCPUs (AMD EPYC).", "optB88-vdW single point on a slab in our DFT code, with a search for lower electronic states, 2 runs (112 to 134 atoms): 121 to 169 s each on 16 vCPUs (AMD EPYC).", "RPBE single point on a slab in our DFT code, with a search for lower electronic states, 2 runs (112 to 134 atoms): 62 to 326 s each on 16 vCPUs (AMD EPYC, Intel Xeon).", "rev-vdW-DF2 force constants of an adsorbate by finite differences in our DFT code, 4 runs (134 atoms): 1,817 to 3,648 s each on 16 vCPUs (Intel Xeon)."]}